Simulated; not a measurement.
{"formula": "Mg2NiPt", "space_group": "I4/mmm", "property": "relaxed structure and formation energy", "method": {"name": "r²SCAN", "program": "our DFT code", "known_error": "On alloys and other crystals with few anions or none in our tests, it missed measured formation enthalpies by 0.05 eV per atom and volumes by 1.5% on average. Its competing phases and elements may have used any of our builds. Put on one zero, their energies agreed within 0.13 meV per atom in nine of ten, but about one magnetic run in fifty ended in another state."}, "notes": ["A learned potential took the relaxation's first steps, and DFT finished it. No distortion of lower symmetry was looked for, except any that an order of spins or orbitals brings, so the crystal may be unstable against one.", "The values with spin–orbit coupling rest on a further run, with no atom moved. All the others leave it out. In our tests on six compounds, our DFT code and VASP differed by 0.01 eV per atom on average in the coupling's effect on the formation energy.", "The hull is built from a list of measured and predicted phases of these elements, in the same method. Most of those were relaxed by a learned potential and then loosely by DFT, which in a few left the potential's cell as it was.", "In our tests the cohesive energies of 22 transition metals missed by 0.4 eV per atom on average, and a compound carries its elements' errors in proportion.", "The states at the Fermi level are averaged over about 0.1 eV.", "The formation energy is relative to hcp Mg, ferromagnetic fcc Ni and fcc Pt."], "caution": "Some of these results are doubtful; see the notes after them.", "values": {"formation_energy_eV_per_atom": -0.532, "energy_above_hull_meV_per_atom": 43, "cohesive_energy_eV_per_atom": 3.97, "band_gap_eV": 0.0, "states_at_fermi_level_per_eV_per_atom": 0.24, "unenhanced_sommerfeld_coefficient_mJ_per_K2_per_mol_of_atoms": 0.57, "density_g_per_cm3": 8.59, "volume_Å3_per_atom": 14.61, "magnetic_order": "none", "formation_energy_with_spin_orbit_eV_per_atom": -0.513, "band_gap_with_spin_orbit_eV": 0.0, "states_at_fermi_level_with_spin_orbit_per_eV_per_atom": 0.25, "dimensions_of_bonding": 3, "is_polar": false, "nearest_neighbours_Å": {"Mg–Ni": 2.68, "Mg–Pt": 2.68}, "neighbours": {"Mg": "4 Ni at 2.68 Å, 4 Pt at 2.68 Å and 4 Mg at 2.95 Å", "Ni": "8 Mg at 2.68 Å and 4 Pt at 2.95 Å", "Pt": "8 Mg at 2.68 Å and 4 Ni at 2.95 Å"}, "lowest_mixture_of_other_formulas": [{"formula": "Mg3Pt2", "space_group": "C2/c", "share_of_atoms": 0.625, "formation_energy_eV_per_atom": -0.82, "structure_is_from": "our own calculations"}, {"formula": "MgNi2", "space_group": "P6_3/mmc", "share_of_atoms": 0.375, "formation_energy_eV_per_atom": -0.167, "structure_is_from": "the Materials Project"}], "energy_above_that_mixture_meV_per_atom": 43}, "structure": {"cell": {"a": 4.177, "c": 6.701}, "sites": [["Mg", "4d", 0, 0.5, 0.25], ["Ni", "2a", 0, 0, 0], ["Pt", "2b", 0, 0, 0.5]], "relaxed_in": "r²SCAN", "before_relaxation": {"source": "a calculated one from the Alexandria database", "space_group": "I4/mmm", "cell": {"a": 4.182, "c": 6.896}, "sites": [["Mg", "4d", 0, 0.5, 0.25], ["Ni", "2a", 0, 0, 0], ["Pt", "2b", 0, 0, 0.5]]}}, "notes_on_the_results": {"notes": ["Another structure of this formula, one built by analogy with a form of Mg₂PdPt, in space group Fm-3m, lies 3 meV per atom above the crystal, which counts as a tie, and has nearly the same volume.", "No lower state came from starting with parallel or opposed spins."]}, "run_times": {"relaxation_and_ground_state": ["The learned potential PET-OMat, first guess at the structure, which DFT may not use (4 atoms): 7 s on 4 vCPUs (Intel Xeon).", "Our DFT code, r²SCAN single point, 8 runs: from 5 s (4 atoms, 600 k-points, spin-polarised, light settings) to 15 s (8 atoms, 300 k-points, spin-polarised, light settings) on 4 vCPUs, summing to 71 s.", "Our DFT code, r²SCAN relaxation (4 atoms, 9×9×9 k-mesh, 6 steps): 13 s on 4 vCPUs (Intel Xeon).", "Our DFT code, r²SCAN relaxation (4 atoms, 3,888 k-points, 6 steps): 11 s on 16 vCPUs (AMD EPYC).", "Our DFT code, r²SCAN single point with band energies (4 atoms, 800 k-points, bands at 301 k-points): 8 s on 4 vCPUs (AMD EPYC).", "Our DFT code, r²SCAN single point with density of states (4 atoms, 14×14×14 k-mesh): 14 s on 4 vCPUs (AMD EPYC).", "Our DFT code, r²SCAN+SOC single point with density of states (4 atoms, 14×14×14 k-mesh): 17 s on 16 vCPUs (AMD EPYC).", "Together these used 15 vCPU-minutes."]}}